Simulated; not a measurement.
{"what": "Modifying a surface, as before an etch: added F, on bare TiN(100)", "coverage": "12 F atoms in the cell, which is 16.8 per nm², or 3/2 for each (1×1) cell of the unreconstructed face", "series": "The coverage changes, through 1, 2, 4, 6, 8, 12 and 16 in the cell.", "method": "Plane-wave PAW DFT in our DFT code, with a smooth cutoff centred on 570 eV, a shifted 4×4 mesh, a dipole correction, and Gaussian smearing of 0.2 eV, extrapolated to zero. Slabs and gases were relaxed in r²SCAN+rVV10. RPBE and rev-vdW-DF2 are single points on the r²SCAN+rVV10 structures and lattice, and of those only rev-vdW-DF2 has dispersion. The cell keeps the untreated lattice, so a modified layer can be strained. Energies have no zero-point, thermal or spin–orbit terms, and none is a barrier. Each slab's energy had a search for lower electronic states, spin-polarised ones included. Each gas is the lowest of a few shapes, in each functional's own lowest spin, which needn't be the measured ground state.", "starting_surface": "Ti₃₂N₃₂, over 71.4 Å². The slab was cut from the bulk crystal, with 4 atomic layers. The lowest 2 are held at the bulk's places.", "search": "Basin hopping with short anneals, on the learned potentials PET-MAD-XS and PET-MAD-S (1.6), which have no spin, tried 13,907 structures, with the added atoms on the surface, in its bonds and beneath it. From the lowest, 400 more were tried on another learned potential. The lowest structures on like materials and with other added elements were also tried here, first on a learned potential. The surface's own atoms could move, but none was added or lost. A structure didn't count if a molecule had come off, if two like added atoms had bonded, if one lay among the held atoms, or if it stood over 6 Å above the starting top. DFT calculated 21 of them and relaxed 9, with PET-MAD-S choosing the optimiser's steps. DFT ranked them without spin, apart from the few that had a search for lower states, and then tried 18 of the others again with spin. The lowest in this cell needn't be the real surface's form, nor one that it can reach.", "known_errors": "This surface's values haven't been checked against measurements. On elemental metals, r²SCAN+rVV10 overbound 14 measured adatoms by a mean 12% of their bonds (0.41 eV), and RPBE erred by 5%. Against nine measured enthalpies of reactions among main-group gases, the bare electronic energies were off by a mean 2% (0.16 eV) in r²SCAN+rVV10, 8% in RPBE, 5% in rev-vdW-DF2 and 2% in HSE06. Against four of tungsten's fluorides, which also lack spin–orbit coupling, r²SCAN+rVV10 overbound by a mean 7% (0.9 eV). Removal energies haven't been checked against measurements, and aren't etch rates. They can jump by several eV between coverages, with how well the hole heals. Of about 1,600 whose remaining atoms another calculation also reached, a fifth were over 10% lower with the rest in its lowest known form. RPBE's removal energies can be far below the others'. In one test each on Si, TiN and HfO₂, relaxing the slabs in RPBE at its own volume raised them by 1, 5 and 19% (up to 0.65 eV), which closed under a fifth of that difference. A second search, twice as hard and from another seed, ended over 0.05 eV a cell above or below the first in 3 of 78 plain overlayers, and in 33 of 76 rebuilt layers. Those 33 differed by a median 3% of the mean reaction energy (0.04 eV), and four by over 10%. On the same structures and one k-point, VASP differed from our DFT code by a mean 0.7% in both 173 reaction energies (0.01 eV) and 100 removal energies (0.03 eV). Lower structures can still have been missed. A rebuilt layer's shift of levels depends on the structure that its search ended in, which all the methods share. In 76 such layers a second search moved it by a mean 22% (0.24 eV) in r²SCAN+rVV10, and by up to 2 eV, with a change of sign. It moved 78 plain overlayers' shifts by a mean 4%, and seven of those by 0.05 to 0.5 eV. We relaxed six structures on this face again in r²SCAN+rVV10, on a slab with two more free layers. That raised their mean reaction energies by 1 to 5% (0.05 to 0.13 eV), and moved their changes of the work function by at most 4%.", "doubts": ["Some of these results are doubtful; see the notes after them."], "lowest_structure_in_r²SCAN+rVV10": "Back bonds broken in the cell: 16. Added atoms that lie beneath a neighbour: 8. Atoms other than H, N, O, S and halogens that lie over 1.2 Å from the starting places that they best match: 8 Ti (up to 4.2 Å; 8 lifted by over 1.5 Å, and at most 4.2). With so many moved, another matching of the atoms could give far fewer broken and new bonds. The added atoms have parted a group of 32 of its own atoms from the rest, so which atom came from where is unsure.", "reaction_energies_eV (negative is downhill)": [{"reaction": "1/2 F₂(g) → F(surface)", "mean_from_the_starting_surface": {"r²SCAN+rVV10": -4.02, "RPBE": -3.58, "rev-vdW-DF2": -3.68}, "methods_on_its_sign": "they agree", "mean_from_8_to_12_in_the_cell": {"r²SCAN+rVV10": -3.43, "RPBE": -3.27, "rev-vdW-DF2": -3.05}}, {"reaction": "F(g) → F(surface)", "mean_from_the_starting_surface": {"r²SCAN+rVV10": -4.88, "RPBE": -4.56, "rev-vdW-DF2": -4.86}, "methods_on_its_sign": "they agree"}, {"reaction": "HF(g) → F(surface) + 1/2 H₂(g)", "mean_from_the_starting_surface": {"r²SCAN+rVV10": -1.21, "RPBE": -0.88, "rev-vdW-DF2": -0.97}, "methods_on_its_sign": "they agree"}], "taking_off_an_atom": {"about": "The energy to take one atom of the surface into the gas, alone or with ligands from within 5 Å. PET-MAD-S ranked up to 12 unlike atoms that have enough within that reach, mostly with only their own and the nearest others, and DFT relaxed what the easiest of those left behind. That had no further search, so each value is an upper bound on its reaction's energy in this cell. A lone atom was taken from a modified site. Bonds and moves are net changes, since a like atom can drop into the hole. Only these products were tried.", "from_this_surface": [{"leaves_as": "TiF(g)", "its_unpaired_electrons_in_r²SCAN+rVV10": 3, "energy_eV": {"r²SCAN+rVV10": 7.53, "RPBE": 6.59, "rev-vdW-DF2": 7.76}, "methods_on_the_sign": "they agree", "bonds_cut": {"Ti–N": 5}, "its_ligands": "It had 1 of its 1 ligand already.", "atoms_tried": 2, "largest_move_of_the_rest_Å": 0.19}, {"leaves_as": "TiF₄(g)", "its_unpaired_electrons_in_r²SCAN+rVV10": 0, "energy_eV": {"r²SCAN+rVV10": 5.21, "RPBE": 2.73, "rev-vdW-DF2": 4.48}, "methods_on_the_sign": "they agree", "bonds_cut": {"Ti–F": 4, "Ti–N": 5}, "its_ligands": "It had 1 of its 4 ligands, and took 3 from other atoms.", "atoms_tried": 2, "largest_move_of_the_rest_Å": 0.32}, {"leaves_as": "NF₃(g)", "its_unpaired_electrons_in_r²SCAN+rVV10": 0, "energy_eV": {"r²SCAN+rVV10": 15.9, "RPBE": 12.97, "rev-vdW-DF2": 14.55}, "methods_on_the_sign": "they agree", "bonds_cut": {"Ti–N": 5, "Ti–F": 4}, "its_ligands": "It had none of its 3 ligands, and took 3 from other atoms.", "atoms_tried": 1, "largest_move_of_the_rest_Å": 0.28}], "from_the_starting_surface": [{"leaves_as": "Ti(g)", "its_unpaired_electrons_in_r²SCAN+rVV10": 4, "energy_eV": {"r²SCAN+rVV10": 8.52, "RPBE": 8.07, "rev-vdW-DF2": 9.17}, "methods_on_the_sign": "they agree", "bonds_cut": {"Ti–N": 5}, "atoms_tried": 1, "largest_move_of_the_rest_Å": 0.13}]}, "the_modified_layer": {"about": "All in r²SCAN+rVV10, as means over each group. For the surface's own atoms, two numbers are the values before and after the modification. Bonds are judged by distance. A back bond joins two of the starting surface's atoms, other than H and terminal groups, and counts as broken once it's 25% longer or another atom has gone into it. ICOHP (more negative for a stronger covalent bond, and not a bond energy) and the bond order ICOBI come from our DFT code's own, still provisional projection, and compare only between bonds of the same elements. Bader's charges are left out where their basins are in doubt. Löwdin's depend on the projection, and show only trends.", "added_atoms": [{"atoms": "8 F, bonded to 2 Ti, with at least one of those over 0.6 Å above it", "height_over_those_Å": 0.03, "Bader_charge_e": -0.74, "Löwdin_charge_e": -0.47, "F–Ti": {"length_Å": 1.971, "range_Å": [1.94, 2.0], "ICOHP_eV": -3.5, "ICOBI": 0.39}}, {"atoms": "4 F, bonded to 1 Ti", "height_over_those_Å": 1.78, "Bader_charge_e": -0.63, "Löwdin_charge_e": -0.4, "F–Ti": {"length_Å": 1.776, "ICOHP_eV": -6.21, "ICOBI": 0.89}}], "lowest_and_highest_added_atom_over_the_starting_top_Å": [-2.27, 3.78], "mean_distance_to_the_nearest_like_added_atom_Å": {"F": 2.96}, "the_surface's_atoms": [{"atoms": "16 Ti, bonded to 1 F of the added atoms", "rise_Å": -0.09, "Bader_charge_e": [1.83, 2.01], "change_of_Löwdin_charge_e": 0.19, "back_bonds_an_atom": {"before": 5.5, "kept": 5.0, "broken": 0.5}, "kept_back_bonds": {"to": "N", "length_Å": [2.102, 2.112], "ICOHP_eV": [-3.36, -3.37], "ICOBI": [0.513, 0.527]}}, {"atoms": "4 lifted Ti, bonded to 1 F of the added atoms", "rise_Å": 4.18, "Bader_charge_e": [1.78, 2.08], "change_of_Löwdin_charge_e": 0.32, "back_bonds_an_atom": {"before": 6.0, "kept": 5.0, "broken": 1.0}, "kept_back_bonds": {"to": "N", "length_Å": [2.123, 2.161], "ICOHP_eV": [-3.09, -2.95], "ICOBI": [0.429, 0.467]}}], "broken_back_bonds_in_the_cell": 16}, "levels_eV": {"work_function_before_and_after": {"r²SCAN+rVV10": [2.8, 5.76], "RPBE": [2.63, 5.54], "rev-vdW-DF2": [3.19, 5.95]}, "its_change": {"r²SCAN+rVV10": 2.96, "RPBE": 2.91, "rev-vdW-DF2": 2.76}}, "other_structures": {"others_that_r²SCAN+rVV10_relaxed_to_within_0.01_to_0.2_eV_a_cell": 1, "some_with_other_sites_or_bonds (which needn't be the next lowest)": [{"r²SCAN+rVV10_energy_above_this_one_eV_a_cell": 0.18, "added_atoms": "9 F bonded to 1 Ti; 3 F bonded to 2 Ti, with at least one of those over 0.6 Å above it. Broken bonds of the surface's own: 8."}, {"r²SCAN+rVV10_energy_above_this_one_eV_a_cell": 0.25, "added_atoms": "7 F bonded to 1 Ti; 3 F bonded to 2 Ti, with at least one of those over 0.6 Å above it; 2 F bonded to 2 Ti. Broken bonds of the surface's own: 9."}, {"r²SCAN+rVV10_energy_above_this_one_eV_a_cell": 0.5, "added_atoms": "6 F bonded to 1 Ti; 6 F bonded to 2 Ti, with at least one of those over 0.6 Å above it. Broken bonds of the surface's own: 10."}]}, "structure": {"about": "Relaxed in r²SCAN+rVV10, in Cartesian Å, and without its 16 deepest atoms.", "cell": [[8.449, 0.0, 0.0], [0.0, 8.449, 0.0], [0.0, 0.0, 26.0]], "added": ["F 4.22 2.11 12.17", "F 6.34 4.22 12.17", "F 8.45 6.34 12.17", "F 2.11 8.45 12.17", "F 6.32 6.35 6.11", "F 8.44 0.01 6.11", "F 2.10 2.12 6.11", "F 4.21 4.24 6.11", "F 6.35 2.10 6.11", "F 0.01 4.21 6.11", "F 2.12 6.32 6.11", "F 4.24 8.44 6.11"], "others": ["Ti 8.45 6.34 10.39", "Ti 2.11 0.00 10.39", "Ti 4.22 2.11 10.39", "Ti 6.34 4.22 10.39", "N 4.21 4.24 10.14", "N 6.32 6.35 10.14", "N 8.43 0.02 10.14", "N 2.10 2.13 10.14", "N 2.13 6.32 10.14", "N 4.24 8.43 10.14", "N 6.35 2.10 10.14", "N 0.02 4.21 10.14", "Ti 0.00 2.11 10.09", "Ti 4.22 6.34 10.09", "Ti 6.34 8.45 10.09", "Ti 2.11 4.22 10.09", "N 2.11 4.22 8.19", "N 8.45 2.11 8.19", "N 4.22 6.34 8.19", "N 6.34 8.45 8.19", "N 8.45 6.34 8.16", "N 2.11 8.45 8.16", "N 4.22 2.11 8.16", "N 6.34 4.22 8.16", "Ti 6.29 2.16 8.05", "Ti 6.39 6.29 8.05", "Ti 8.40 4.27 8.05", "Ti 0.05 8.40 8.05", "Ti 2.06 6.39 8.05", "Ti 2.16 2.06 8.05", "Ti 4.17 0.05 8.05", "Ti 4.27 4.17 8.05", "Ti 4.22 4.22 4.11", "Ti 6.34 6.34 4.11", "Ti 4.22 0.00 4.11", "Ti 6.34 2.11 4.11", "Ti 0.00 4.22 4.11", "Ti 2.11 6.34 4.11", "Ti 0.00 0.00 4.11", "Ti 2.11 2.11 4.11", "N 6.34 4.22 4.11", "N 0.00 6.34 4.11", "N 6.34 0.00 4.11", "N 0.00 2.11 4.11", "N 2.11 4.22 4.11", "N 4.22 6.34 4.11", "N 2.11 0.00 4.11", "N 4.22 2.11 4.11"]}, "notes_on_the_results": {"doubts": ["An added atom is bonded to a held one, so the slab is thin for this layer.", "In r²SCAN+rVV10 the work function of the slab's held back has moved by -0.45 eV (18%), so the slab is thin for this layer."]}, "run_times": ["r²SCAN+rVV10 relaxation of the starting surface in our DFT code, with other functionals' single points (64 atoms): 906 s on 16 vCPUs (AMD EPYC).", "r²SCAN+rVV10 relaxations of a gas in our DFT code, with other functionals' single points, 8 runs (1 to 5 atoms): 29 to 1,892 s each on 8 vCPUs (AMD EPYC).", "relaxations with the treatment undone, on the learned potential PET-MAD-S (1.6): 21 s on 32 vCPUs (AMD EPYC).", "r²SCAN+rVV10 relaxations of the surfaces that products leave behind, in our DFT code, with other functionals' single points, 2 runs (63 to 72 atoms): 399 to 2,178 s each on 32 vCPUs (AMD EPYC).", "basin hopping on the learned potentials PET-MAD-XS and PET-MAD-S (1.6), 2 runs (76 atoms): 1,650 to 1,981 s each on 16 vCPUs (AMD EPYC, Intel Xeon).", "random changes to structures, with no calculation, 2 runs: 9 s each on 4 vCPUs (AMD EPYC).", "relaxations with a learned potential, and not DFT, 5 runs (76 atoms): 1 to 36 s each on one shared H100.", "r²SCAN+rVV10 relaxations of a coverage's candidates in our DFT code, with other functionals' single points, 3 runs (76 atoms): 885 to 5,535 s each on 32 vCPUs (AMD EPYC, Intel Xeon).", "a look for atoms to remove, on the learned potential PET-MAD-S (1.6): 17 s on 32 vCPUs (AMD EPYC 9755)."]}